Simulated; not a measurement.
{"series": "A molecule breaks one of a surface atom's bonds (the proton's relay: none; the surface: Si(100)-(2×1), with one F on each dimer atom; the site: 1; the bond: to *SiF (a dimer bond); the atom's end groups: F; the atom's bonds to the solid: 3; the reacting element: Ge)", "what_changes": "the etchant", "about": "These values are gathered from the members' own records, and the series may have further members that aren't given here. A pair of members is compared in the methods that have both. The methods disagree on it if two put it in opposite orders, each by more than any stated margin, and it's otherwise too close to tell if one is within that margin. Signs are counted likewise. A percentage is null where the mean size is within the margin. Agreement between methods doesn't show that they're right.", "quantities": [{"quantity": "the reaction energy, in eV", "methods_and_checks": ["Plane-wave PAW DFT on slabs in the DFT code, with no zero-point terms. A learned potential proposed the structures, r²SCAN+rVV10 converged them, and any other method is a single point on those. Where 17 saddles from the same search were set against experiments, mostly for small molecules on silicon and metals, r²SCAN+rVV10's energy from the gas was off by 0.38 eV on average (70% of their mean size), and too low in 16. Against seven measured activation energies of eliminations from silanes, halodisilanes and germanes in the gas, r²SCAN+rVV10 with zero-point terms was off by 0.18 eV on average (8%), and missed our mark on the changes between like reactions (0.28 eV off, or about 100% of their mean size). On those molecules ωB97M-V (7%) and CCSD(T) (5%) met our marks. The highest step of one atom's removal didn't predict the measured activation energies of eight whole etches of Si and SiO₂, and missed our mark. Three of those, all by halogens or their atoms, had a stage for which no path to a stable product was found, and the other five were off by 0.8 eV on average (about 80%). RPBE has no dispersion term, so can put a state that dispersion binds, as it does a large adsorbed molecule, far too high. The methods' agreement is therefore also counted without it."], "members": [{"member": "F₂", "note": "Its own record lists a doubt. A search for the etchant's first reaction there has a record of its own.", "r²SCAN+rVV10": -7.67, "HSE06-D3(BJ)": -7.36, "rev-vdW-DF2": -7.18, "RPBE": -6.45, "ωB97M-V": -7.74}, {"member": "HF", "r²SCAN+rVV10": -0.81, "HSE06-D3(BJ)": -0.54, "rev-vdW-DF2": -0.63, "RPBE": -0.11, "ωB97M-V": -0.82}], "agreement": {"margin": 0.03, "all methods but RPBE": {"on_each_member's_sign": {"agree": 2, "disagree": 0}, "on_each_pair's_order": {"agree": 1, "disagree": 0}}, "all methods": {"on_each_member's_sign": {"agree": 2, "disagree": 0}, "on_each_pair's_order": {"agree": 1, "disagree": 0}}, "HSE06-D3(BJ) against r²SCAN+rVV10": {"on_each_member's_sign": {"agree": 2, "disagree": 0}, "on_each_pair's_order": {"agree": 1, "disagree": 0}, "mean_difference": 0.29, "mean_absolute_difference_as_percent_of_the_mean_size": 6.8, "mean_absolute_difference_in_changes_between_members_as_percent_of_their_mean_size": 0.6}, "rev-vdW-DF2 against r²SCAN+rVV10": {"on_each_member's_sign": {"agree": 2, "disagree": 0}, "on_each_pair's_order": {"agree": 1, "disagree": 0}, "mean_difference": 0.335, "mean_absolute_difference_as_percent_of_the_mean_size": 7.9, "mean_absolute_difference_in_changes_between_members_as_percent_of_their_mean_size": 4.5}, "ωB97M-V against r²SCAN+rVV10": {"on_each_member's_sign": {"agree": 2, "disagree": 0}, "on_each_pair's_order": {"agree": 1, "disagree": 0}, "mean_difference": -0.04, "mean_absolute_difference_as_percent_of_the_mean_size": 0.9, "mean_absolute_difference_in_changes_between_members_as_percent_of_their_mean_size": 0.9}, "RPBE against r²SCAN+rVV10": {"on_each_member's_sign": {"agree": 2, "disagree": 0}, "on_each_pair's_order": {"agree": 1, "disagree": 0}, "mean_difference": 0.96, "mean_absolute_difference_as_percent_of_the_mean_size": 22.6, "mean_absolute_difference_in_changes_between_members_as_percent_of_their_mean_size": 7.6}}}]}